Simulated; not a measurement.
{"formula": "Li3Dy2TmSe6", "space_group": "C2/m", "property": "band gap", "method": {"name": "HSE06, without phonons or spin–orbit coupling", "program": "our DFT code", "known_error": "In our tests on six semiconductors with 4f electrons in the core, HSE06's gap was narrower than the measured one, mostly an edge of absorption, by 0.35 eV on average and by up to 0.6."}, "notes": ["HSE06's band edges were sought on its k-mesh, at points where the ground state's bands lie at or near their edges, and where its own levels pointed to a narrower gap. So a place that symmetry doesn't fix is usually taken from those bands, and is only rough.", "Real 4f levels can lie within the gap, and absorb light below it.", "Coordinates of k are in the reciprocal axes of the conventional cell.", "The remaining notes are on the crystal's structure and ground state.", "Dy and Tm are calculated as trivalent, with their 4f electrons held in the core, so those moments and levels are left out. Their PAW files are pslibrary's, regenerated with an added f projector that was set by agreement with VASP.", "Tm's empty 4f level may really lie below the conduction band, and narrow the gap."], "values": {"band_gap_eV": 2.39, "gap_type": "indirect", "valence_top_at": "near k = (0.12, 0.14, −0.03)", "conduction_bottom_at": "zone-boundary point k = (0.5, 0.5, −0.5)", "least_direct_gap_eV": 2.98, "least_direct_gap_at": "near k = (0.01, 0.75, 0)"}, "structure": {"cell": {"a": 6.992, "b": 12.112, "c": 6.887, "beta": 109.78}, "sites": [["Li", "2a", 0, 0, 0], ["Li", "4g", 0, 0.3341, 0], ["Dy", "4h", 0, 0.1667, 0.5], ["Tm", "2d", 0, 0.5, 0.5], ["Se", "4i", 0.2533, 0, 0.7499], ["Se", "8j", 0.2485, 0.335, 0.7505]], "relaxed_in": "r²SCAN", "starting_structure": "a calculated one from the Alexandria database"}, "ground_state": {"method": "r²SCAN", "program": "our DFT code", "energy_above_hull_meV_per_atom": 0, "band_gap_eV": 1.99, "magnetic_order_without_4f_moments": "none"}, "run_times": {"this_property": ["Our DFT code, HSE06 single point with band energies (12 atoms, 36 k-points, bands at 4 k-points): 2.7 min on 16 vCPUs (Intel Xeon)."]}}